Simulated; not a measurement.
{"formula": "Li3Tb2HoSe6", "space_group": "C2/m", "property": "refractive index and optical absorption", "method": {"name": "r²SCAN by independent particles, moved to HSE06's gap, without excitons, local fields, phonons or spin–orbit coupling", "program": "our DFT code", "known_error": "We have no test with 4f electrons held in the core, and in our tests on 54 other crystals with direct gaps over 1.2 eV, it missed the refractive index measured below the gap by 3% on average."}, "notes": ["The 4f electrons of Tb and Ho are held in the core, so every transition from or to them is missing, and the real crystal can absorb light below these onsets.", "The onsets share the error of HSE06's gap. In our tests on six semiconductors with 4f electrons in the core, HSE06's gap was narrower than the measured one, mostly an edge of absorption, by 0.35 eV on average and by up to 0.6.", "Coordinates of k are in the reciprocal axes of the conventional cell.", "The remaining notes are on the crystal's structure and ground state.", "Tb and Ho are calculated as trivalent, with their 4f electrons held in the core, so those moments and levels are left out. Their PAW files are pslibrary's, regenerated with an added f projector that was set by agreement with VASP.", "The gap in r²SCAN is typically 20 to 30% too narrow, by our tests."], "caution": "Some of these results are doubtful; see the notes after them.", "values": {"refractive_index_at_long_wavelengths": 2.47, "electronic_permittivity": 6.11, "refractive_index_at_589_nm": 2.65, "refractive_index_at_589_nm_by_polarisation": {"perpendicular to the ab plane": 2.54, "along a": 2.69, "along b": 2.69}, "birefringence_at_long_wavelengths": 0.11, "birefringence_at_589_nm": 0.151, "abbe_number": null, "onset_of_direct_absorption_at_1_per_μm_eV": 3.47, "onset_above_band_gap_eV": 1.14, "onset_of_direct_absorption_at_10_per_μm_eV": 3.53, "direct_absorption_at_589_nm_per_μm": 0, "efficiency_of_an_ideal_solar_cell_0.5_μm_thick_by_direct_absorption_percent": 0.9}, "structure": {"cell": {"a": 7.035, "b": 12.185, "c": 6.9, "beta": 109.86}, "sites": [["Li", "2a", 0, 0, 0], ["Li", "4g", 0, 0.334, 0], ["Tb", "4h", 0, 0.1667, 0.5], ["Ho", "2d", 0, 0.5, 0.5], ["Se", "4i", 0.2528, 0, 0.7513], ["Se", "8j", 0.2506, 0.1655, 0.2483]], "relaxed_in": "r²SCAN", "starting_structure": "a calculated one from the Alexandria database"}, "ground_state": {"method": "r²SCAN", "program": "our DFT code", "energy_above_hull_meV_per_atom": 0, "magnetic_order_without_4f_moments": "none"}, "notes_on_the_results": {"notes": ["Every transition is moved up by 0.43 eV, which makes the least direct gap 2.93 eV, as in HSE06. The band gap in HSE06 is 2.33 eV, and without phonons nothing is absorbed between the two.", "The transition across r²SCAN's least direct gap, at the zone-boundary point k = (0.5, 0.5, −0.5), is forbidden or nearly so: its Kane energy 2|p|²/m is under 0.01 eV. The first transition at that point whose mean Kane energy is 1 eV or more lies 0.57 eV higher.", "Direct absorption that is under 1 per μm, but can still matter in a thick piece, begins at the least direct gap of 2.93 eV.", "The polarisations' onsets lie close together: their spread, from where one reaches 1 per μm to where all do, is 0.02 eV.", "Up to 10 eV, the mean ε₂, smoothed by 0.1 eV, has peaks of 12 at 4.0 eV and 11 at 6.3 eV.", "The mean index rises by 0.1547 from 656 to 486 nm, for an Abbe number of 10.6, which doesn't count, since with phonons the crystal would absorb some of that light across its indirect gap.", "Sunlight (AM1.5G) offers 8.5 mA/cm² above the band gap of 2.33 eV, of which a film 500 nm thick on a mirror, with no reflection at its front, absorbs 0.5 by direct transitions. With only the radiative loss of a perfect absorber with that gap, a film's efficiency would be 0.9%. With so indirect a gap a real film also absorbs with a phonon's help, as silicon does, and could be far more efficient."]}, "run_times": {"this_property": ["Our DFT code, HSE06 single point with band energies (12 atoms, 36 k-points, bands at 4 k-points): 2.4 min on 16 vCPUs (Intel Xeon).", "Our DFT code, r²SCAN single point with independent-particle optics (12 atoms, 4×4×4 k-mesh, 136 bands, k·p interpolation between the k-points): 2.8 min on 4 vCPUs (Intel Xeon).", "Our DFT code, r²SCAN single point with independent-particle optics (12 atoms, 4×4×4 k-mesh, 1 k-point for the optics, 39 empty bands): 37 s on 4 vCPUs (Intel Xeon).", "Together these used 52 vCPU-minutes."]}}